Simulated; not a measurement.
{"formula": "SrPtIn", "space_group": "Pnma", "property": "dilute substitutional solute", "of": {"solute": "Si"}, "method": {"name": "r²SCAN supercell, relaxed in a fixed cell and corrected for its strain", "program": "dft", "known_error": "In pure non-magnetic metals, plain r²SCAN missed 22 measured heats of solution by 0.13 eV on average and up to 0.5, 32 changes of volume by 0.6 Å³ and up to 3.8, with transition metals' the worst, and 18 bindings with a vacancy by 0.07 eV and up to 0.2, and all three heats at saturation were 0.3 to 0.7 eV too high; no compound was checked."}, "notes": ["One atom of Si took the place of one of In or Pt or Sr in a supercell of 48 atoms that repeats every 11.4 Å, and the atoms were relaxed in the fixed cell. Each of three unlike sites was calculated.", "The values leave out spin–orbit coupling."], "structure": {"cell": {"a": 7.623, "b": 4.53, "c": 8.514}, "sites": [["Sr", "4c", 0.0304, 0.25, 0.1786], ["Pt", "4c", 0.2784, 0.25, 0.8795], ["In", "4c", 0.1463, 0.25, 0.5654]], "relaxed_in": "r²SCAN", "starting_structure": "a calculated one from the Materials Project"}, "values": {"replaces": "In", "heat_of_solution_from_its_element_eV": -0.46, "chemical_potential_of_the_replaced_atom_for_that_heat_from_its_element_eV": -0.7, "heat_of_solution_at_saturation_eV": 0.87, "change_of_volume_Å3_per_solute_atom": -8.0}, "ground_state": {"method": "r²SCAN", "program": "dft", "energy_above_hull_meV_per_atom": 0, "magnetic_order": "none"}, "notes_on_the_results": {"notes": ["Its heat of solution on In is −0.46 eV, counted from Si (space group Fd-3m), so dissolving it gives off heat. That is for the growth of the host that favours the solute most, with a chemical potential, counted from the element at 0 K, of −0.70 eV for In, in equilibrium with solid Sr₂Pt₂In from the Materials Project. The heat would be −0.21 eV on Pt and 0.87 eV on Sr, in the growth that favours each. So those differences needn't be site preferences. The Si prefers the site of In to that of Pt by 0.26 eV where the host is grown poorest in In or Pt, and the site of In to that of Pt by 0.84 eV where it is poorest in Sr. At saturation the heat on In is 0.87 eV, with chemical potentials, counted from the elements at 0 K, of −1.19 eV for Si and −0.55 eV for In, in equilibrium with solid SrPtSi from the Materials Project. The higher the heat at saturation, the less dissolves.", "With the Si on In, relaxing moves the nearest atoms: 4 Pt by 0.33 Å inwards on average; 2 In by 0.09 Å outwards. The Si ends 0.06 Å off the site, and as nearest neighbours has 4 Pt at 2.48 to 2.54 Å, 3 Sr at 3.35 to 3.40 Å and 2 In at 3.47 Å. By the cell's stress and the host's bulk modulus, each atom of Si would shrink the crystal by 8.0 Å³, or 33% of a mean atom's volume. This state has no moments, and no run started with one on the solute.", "On Pt the Si would change the volume by +4.1 Å³, and has 4 In at 2.80 to 3.05 Å and 5 Sr at 3.22 to 3.34 Å. On Sr it would change the volume by −5.4 Å³, ends 0.99 Å off the site, and has 3 Pt at 2.39 to 2.42 Å.", "No site between the atoms was calculated. Each cell was relaxed again after the Si had been pushed 0.3 Å off its place, so that no symmetry could hold it. That gained no more than 0.02 eV. A lower form may still have been missed. Zero-point motion and the entropy of vibrations are left out."]}, "run_times": {"this_property": ["Choice of a supercell: 3 s on 16 vCPUs (Intel Xeon).", "r²SCAN single point, 9 runs: from 13 s (12 atoms, 500 k-points) to 3.1 min (48 atoms, 5×5×5 k-mesh) on 16 vCPUs (AMD EPYC), summing to 11 min.", "r²SCAN relaxation in a fixed cell, 9 runs (48 atoms, 16 k-points): from 40 s (4 steps) to 78 s (5 steps) on 16 vCPUs (AMD EPYC), summing to 8.7 min.", "Together these used 5.4 vCPU-hours.", "Its runs, timed or not, include those on the perfect crystal, but not any shared ones behind its elements' energies and its competing phases."]}}